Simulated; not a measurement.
{"material": "amorphous Si₅₈Ca₃₃Zr₉ oxide", "nominal_atomic_percent": {"Ca": 12.36, "O": 62.55, "Si": 21.72, "Zr": 3.37}, "how_its_cells_were_made": "The learned potential PET-MAD-S 1.6 cooled 6 melts of about 100 atoms (starting temperature 3700 to 4300 K) at 81 to 94 K/ps, with its pressure corrected to DFT's, to 45% of their starting temperature, and then to 300 K in a few ps. VASP, in r²SCAN+rVV10 without spin, then relaxed each glass's atoms and volume at 0 K. Springs kept the hot anions from pairing. So fast a quench leaves more disorder than a real glass has, and the composition may really crystallise or unmix.", "cell": "Number 3 of 6. One cell's values scatter about the glass's.", "atoms_in_the_cell": {"Ca": 13, "O": 63, "Si": 22, "Zr": 3}, "structure": {"method": "A learned potential's quench, last relaxed in r²SCAN+rVV10 by our DFT code.", "cubic_cell_side_angstrom": 11.064, "positions_angstrom": {"Ca": [[1.02, 5.3, 6.93], [1.34, 4.15, 10.34], [2.77, 5.07, 2.6], [5.33, 8.21, 2.24], [7.37, 4.27, 1.55], [1.79, 10.13, 3.54], [0.95, 11.02, 0.3], [4.0, 9.53, 9.68], [7.98, 9.97, 6.47], [6.49, 0.55, 3.07], [10.02, 7.88, 9.41], [0.89, 9.33, 6.85], [8.42, 7.22, 3.95]], "O": [[7.13, 4.98, 9.71], [3.12, 7.97, 8.15], [6.51, 5.79, 7.25], [4.98, 9.84, 3.76], [10.52, 1.05, 3.93], [5.51, 9.23, 0.23], [2.48, 3.42, 1.13], [10.84, 9.74, 4.89], [4.52, 5.67, 9.25], [5.54, 10.17, 6.33], [9.91, 7.47, 0.7], [3.4, 2.62, 3.38], [8.41, 7.85, 6.09], [4.52, 1.23, 5.36], [7.71, 0.26, 0.97], [6.83, 1.28, 6.73], [9.63, 5.6, 5.58], [3.82, 2.69, 9.71], [3.49, 5.62, 6.79], [9.39, 3.26, 2.34], [7.93, 8.49, 10.37], [10.0, 5.87, 2.84], [3.42, 7.13, 2.1], [3.15, 3.37, 5.84], [2.83, 0.28, 10.03], [0.98, 8.82, 9.19], [4.44, 1.74, 1.15], [2.12, 1.63, 7.87], [0.09, 2.27, 0.34], [2.12, 0.76, 2.05], [2.79, 7.68, 10.69], [10.02, 10.14, 10.6], [4.54, 0.75, 8.07], [1.14, 6.31, 1.27], [6.23, 1.84, 10.4], [7.37, 5.12, 3.75], [1.28, 6.12, 9.15], [4.99, 7.81, 5.63], [0.28, 3.38, 4.76], [6.17, 3.54, 5.69], [10.08, 10.09, 2.4], [8.5, 2.72, 0.11], [4.68, 4.96, 4.24], [7.93, 3.56, 7.68], [8.94, 6.06, 8.1], [1.6, 9.05, 1.56], [9.62, 9.91, 7.98], [0.41, 3.5, 8.31], [5.78, 8.17, 8.92], [8.29, 10.68, 4.33], [2.94, 9.58, 5.48], [6.07, 6.69, 0.18], [7.56, 8.42, 2.33], [8.33, 0.69, 9.43], [2.11, 5.47, 4.65], [5.33, 4.16, 0.29], [10.9, 7.33, 7.05], [8.58, 2.76, 5.24], [10.26, 4.76, 0.45], [10.97, 0.89, 9.04], [6.24, 2.96, 3.05], [10.92, 1.46, 6.56], [1.87, 1.2, 4.95]], "Si": [[6.37, 8.17, 10.43], [6.12, 4.12, 4.17], [4.91, 2.6, 10.93], [7.61, 5.09, 8.16], [9.45, 6.79, 6.67], [10.55, 6.16, 1.35], [5.65, 5.41, 10.29], [7.44, 2.79, 6.35], [0.51, 1.96, 7.97], [1.98, 7.55, 9.25], [2.21, 7.65, 1.17], [2.97, 2.08, 1.87], [9.86, 10.6, 3.93], [3.28, 1.34, 8.95], [4.5, 9.31, 5.23], [3.22, 2.09, 4.9], [9.72, 10.91, 9.21], [9.95, 3.13, 0.82], [0.33, 1.79, 5.04], [3.42, 4.93, 5.36], [7.71, 1.31, 10.79], [5.31, 0.67, 6.66]], "Zr": [[9.59, 4.15, 4.16], [4.85, 6.91, 7.49], [8.75, 9.33, 1.07]]}}, "density": {"method": "The volume that VASP's r²SCAN+rVV10 gave after the learned potential's quench.", "known_error": "It was 4% from the measured density (root mean square) in 45 oxide glasses and dense films.", "g_per_cm3": 2.97}, "thermal_conductivity": {"method": "Calculated by the harmonic theory of Allen and Feldman, in r²SCAN+rVV10 without spin, by our plane-wave PAW DFT code. That relaxed the cell's atoms again at its volume, to 0.003 eV/Å, and found its force constants by perturbation theory, at 500 eV and Γ. They were interpolated to 4×4×4 wavevectors, with the long-ranged forces of the Born charges. A mode's diffusivity sums its couplings to the others by the heat flux, and we gave that sum's delta function a Gaussian's standard deviation of 1.3 meV, which is four spacings of the lower half of the modes. The modes have Bose–Einstein statistics, and the structure is frozen at every temperature. Anharmonicity, the long free paths of sound waves, any electrons' heat and a film's interfaces are left out.", "known_error": "It usually reads low, and it failed its check on films. For about 55 bulk oxide glasses at room temperature, it gave a median 0.8 of the measured value, and 0.65 to 1.1 for eight in ten. About a quarter of those were measured as diffusivities, which we multiplied by our own heat capacities. For 19 oxide and nitride films the median was 0.8 too, but that range was 0.5 to 1.6, and it predicted the changes between one laboratory's films no better than assuming none. In–Zn and In–Ga–Zn oxides read 0.45 to 0.75, and no oxide of Hf or Zr could be checked. Other temperatures are nearly unchecked, and the cold values can be much lower still, as Si₃N₄'s was at 100 K.", "at_300_k_w_per_m_k": 0.798, "along_x_y_and_z_at_300_k_w_per_m_k": [0.811, 0.741, 0.842], "by_temperature_w_per_m_k": {"100 K": 0.434, "150 K": 0.585, "200 K": 0.683, "250 K": 0.749, "300 K": 0.798, "400 K": 0.864, "500 K": 0.904, "600 K": 0.93}}, "dielectric_response": {"method": "Perturbation theory in r²SCAN+rVV10 by our DFT code, on a shifted 2×2×2 mesh, with the ions' part from the harmonic modes at Γ. One soft mode can dominate that part in a cell.", "known_error": "These weren't themselves checked against measurements. In 356 oxide cells both constants were a median 2% above those of a method in VASP, whose static constant erred by about 25% against measured oxides. That one was 1.6 to 1.8 times too high for five of nine films with much La or Zr, and only 0.4 to 0.6 of the four highest measured constants, those of Nb₂O₅, SrTa₂O₆, LaLuO₃ and a bismuth borate.", "electronic_dielectric_constant": 2.74, "static_dielectric_constant": 8.54, "mean_born_charges_e": {"Ca": 2.39, "O": -1.83, "Si": 3.17, "Zr": 4.76}}, "run_times": ["r²SCAN+rVV10 relaxation, perturbation theory with a field and Allen–Feldman sums in our DFT code (101 atoms): 786 s on 16 vCPUs (AMD EPYC)."]}